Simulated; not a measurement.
{"formula": "NiPdAl", "space_group": "P4/nmm", "property": "optical response and colour of a metal", "method": {"name": "r²SCAN", "program": "dft", "known_error": "In our tests on 21 metals, its reflectance near 633 nm missed the measured one by 4 percentage points in the median, but by 19 to 28 in copper, TiN and AuAl₂, and in an earlier test by 38 in VN."}, "notes": ["The spectrum is that of independent particles, without local fields or spin–orbit coupling. The free electrons' damping isn't calculated, but taken as 0.1 eV. The transitions between bands are smeared by 0.1 eV, and their lifetimes, which would smooth peaks and dips, are left out.", "A reflectance is a flat surface's at normal incidence, and the colour is that of its mirror reflection in daylight. They and ε are means over polarisations. The film is free-standing and has that mean ε, and the sunlight is AM1.5G. The sphere is far smaller than the wavelength, and a value for a range is a mean over photon energy.", "The lowest plasmon is taken as the first energy at which ε₁ rises through zero with an ε₂ under 2, or under 5 if that zero is sharp. The strongest peak of energy loss can lie far higher. Over 8 eV ε₁ often grazes zero, so the plasmon can be many eV wide, and another zero could have counted. Its energy hasn't been tested against measurement."], "values": {"unscreened_plasma_energy_of_free_electrons_eV": 5.14, "least_unscreened_plasma_energy_over_polarisations_eV": 4.75, "polarisation_of_plasmon_and_onset": "across c", "lowest_plasmon_eV": 17.24, "interband_onset_eV": null, "reflectance_percent": {"450 nm": 49, "550 nm": 50, "633 nm": 54, "650 nm": 54}, "permittivity_at_633_nm": {"ε1": -2.0, "ε2": 19}, "interband_ε2": {"0.5 eV": 29, "0.75 eV": 38, "1 eV": 24, "1.25 eV": 16, "1.5 eV": 13, "2 eV": 18, "3 eV": 10, "5 eV": 9.3}, "plasmonic_quality_−ε1/ε2_at_633_nm": 0.11, "colour_CIELAB": {"L*": 76, "a*": 3, "b*": 2, "C*": 4}, "sunlight_absorbed_by_an_opaque_piece_percent": 43, "daylight_through_a_10_nm_film_percent": 29, "width_of_hyperbolic_range_eV": 0.0, "absorption_of_a_small_sphere_in_water_um2_per_um3": {"400 to 700 nm": 19, "700 to 1350 nm": 7.5}, "mean_interband_ε2_from_800_to_2500_nm": 24}, "structure": {"origin_choice": 2, "cell": {"a": 3.506, "c": 6.434}, "sites": [["Ni", "2a", 0.75, 0.25, 0], ["Pd", "2c", 0.25, 0.25, 0.3575], ["Al", "2c", 0.25, 0.25, 0.7463]], "relaxed_in": "r²SCAN", "starting_structure": "a calculated one from the Alexandria database"}, "ground_state": {"method": "r²SCAN", "program": "dft", "energy_above_hull_meV_per_atom": 92, "magnetic_order": "none"}, "notes_on_the_results": {"notes": ["The free electrons' plasma energy is 5.14 eV (5.3 across c and 4.7 along c). The plasmon is given for light polarised across c, where the crystal conducts best. That polarisation's ε₁ first rises through zero at 1.56 eV, but with an ε₂ of 14 that is too damped to count as a plasmon. The lowest zero that is sharp, or has little loss, is the plasmon at 17.24 eV.", "Up to 8 eV, the mean ε₂ of the transitions between bands has local peaks of 39 at 0.7 eV and 21 at 1.8 eV. For light polarised across c, the ε₂ of the transitions between bands is already over 1 at 0.3 eV, the lowest energy that is looked at, so no onset is given. A clear window, in which it stays under 1 just above the plasmon, is looked for only where the plasmon lies under 5 eV.", "At 633 nm, depending on the polarisation, it reflects 51% across c and 61% along c, a contrast of 10 points.", "Between 0.5 and 5 eV, a small sphere of it in water absorbs with its most prominent peak at 1.50 eV, where its cross-section for each volume is 11 μm² per μm³ and ε is −1.6 + 14i for the polarisation that absorbs most. By 5 eV that cross-section has risen further, to 51. The sphere's plasmon needs ε₁ near −3.5 and a small ε₂.", "From 2.11 eV to 2.63 eV, ε₁ is negative for one polarisation and positive for another, and that is the widest of several such stretches. But to count as hyperbolic it has to be larger in size than ε₂ in both, and no such range is 0.05 eV wide. Within that stretch it comes nearest at 2.40 eV, where ε is 2.4 + 14i across c and −4.1 + 12i along c."]}, "run_times": {"this_property": ["r²SCAN single point with independent-particle optics (6 atoms, 720 k-points, 180-point k-mesh for the optics, 86 bands, k·p interpolation between the k-points): 38 s on 4 vCPUs (AMD EPYC)."]}}